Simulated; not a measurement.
{"formula": "TaIrCuGa", "space_group": "F-43m", "property": "elastic stiffness", "method": {"name": "r²SCAN, from the stresses under strains of about 1% with the atoms relaxed, at 0 K", "program": "dft", "known_error": "In our tests of r²SCAN on semiconductors and insulators without moments, the bulk modulus was typically 6% from the measured one (167 crystals), and the shear modulus 4%, mostly too high (57)."}, "notes": ["The constants are the independent ones, in Voigt's notation.", "The values leave out spin–orbit coupling.", "The remaining notes are on the crystal's structure and ground state.", "In an intermetallic compound, boride, carbide or silicide of a transition metal, the gap in r²SCAN can be too wide as well as too narrow."], "values": {"bulk_modulus_GPa": null, "shear_modulus_GPa": null, "young_modulus_GPa": null, "poisson_ratio": null, "elastically_stable": false, "elastic_constants_GPa": {"C11": 210, "C12": 233, "C44": 84.6}, "density_g_per_cm3": 14.4}, "structure": {"cell": {"a": 6.154}, "sites": [["Ta", "4a", 0, 0, 0], ["Ir", "4c", 0.25, 0.25, 0.25], ["Cu", "4d", 0.75, 0.75, 0.75], ["Ga", "4b", 0.5, 0.5, 0.5]], "relaxed_in": "r²SCAN", "starting_structure": "a calculated one from the Open Quantum Materials Database"}, "ground_state": {"method": "r²SCAN", "program": "dft", "energy_above_hull_meV_per_atom": 78, "magnetic_order": "none"}, "notes_on_the_results": {"notes": ["The crystal is mechanically unstable, and has no moduli: a strain in the proportions ε₁ = ε₂ = −0.5, ε₃ = 1 lowers its energy."]}, "run_times": {"this_property": ["r²SCAN relaxation in a fixed cell for the elastic constants, 3 runs (4 atoms, 1,024 k-points): from 6 s (1 step) to 40 s (5 steps) on 4 vCPUs, summing to 84 s."]}}